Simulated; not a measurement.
{"formula": "Hf", "space_group": "P6/mmm", "property": "dilute substitutional solute", "of": {"solute": "Si"}, "method": {"name": "r²SCAN supercell, relaxed in a fixed cell and corrected for its strain", "program": "dft", "known_error": "In pure non-magnetic metals, plain r²SCAN missed 22 measured heats of solution by 0.13 eV on average and up to 0.5, 32 changes of volume by 0.6 Å³ and up to 3.8, with transition metals' the worst, and 18 bindings with a vacancy by 0.07 eV and up to 0.2, and all three heats at saturation were 0.3 to 0.7 eV too high."}, "notes": ["One atom of Si took the place of one of Hf in a supercell of 48 atoms that repeats every 9.9 Å, and the atoms were relaxed in the fixed cell. Each of two unlike sites was calculated.", "An element's sites are numbered in the order in which the structure lists them.", "The values leave out spin–orbit coupling."], "structure": {"cell": {"a": 4.974, "c": 3.089}, "sites": [["Hf", "1a", 0, 0, 0], ["Hf", "2d", "1/3", "2/3", 0.5]], "relaxed_in": "r²SCAN", "starting_structure": "a calculated one from the Open Quantum Materials Database"}, "values": {"replaces": "Hf", "site": ["Hf", "2d", "1/3", "2/3", 0.5], "heat_of_solution_from_its_element_eV": -0.69, "the_same_with_the_replaced_atom_put_in_its_reference_form_eV": -0.72, "heat_of_solution_at_saturation_eV": null, "change_of_volume_Å3_per_solute_atom": -7.3}, "ground_state": {"method": "r²SCAN", "program": "dft", "energy_above_hull_meV_per_atom": 34, "magnetic_order": "none"}, "notes_on_the_results": {"notes": ["Its heat of solution on Hf2 is −0.69 eV, counted from Si (space group Fd-3m), so dissolving it gives off heat. The heat would be 0.30 eV on Hf1. At saturation the heat on Hf2 is 1.68 eV, with a chemical potential, counted from the element at 0 K, of −2.37 eV for Si, in equilibrium with elemental Hf and solid Hf₂Si from the Materials Project. The higher the heat at saturation, the less dissolves. The host lies 34 meV per atom above the reference form of its element. The replaced atom is counted as joining the host itself, but the solute's chemical potential at saturation is the one beside that form, so where a compound sets it, that heat is lower than it would be beside the host. The heat at saturation isn't settled for this form of the host, and is only for information.", "With the Si on Hf2, relaxing moves the nearest atoms: 11 Hf by 0.01 to 0.17 Å inwards. The Si stays on the site, and as nearest neighbours has 11 Hf at 2.77 to 3.25 Å. By the cell's stress and the host's bulk modulus, each atom of Si would shrink the crystal by 7.3 Å³, or 33% of a mean atom's volume. For the fixed cell's strain, 0.01 eV has been taken off its energy there. This state has no moments, and no run started with one on the solute.", "On Hf1 the Si would change the volume by −12.1 Å³, and has 14 Hf at 3.02 to 3.24 Å.", "No site between the atoms was calculated. Each cell was relaxed again after the Si had been pushed 0.3 Å off its place, so that no symmetry could hold it. That gained no more than 0.02 eV. A lower form may still have been missed. Zero-point motion and the entropy of vibrations are left out.", "The remaining notes are on the crystal's structure and ground state.", "Another structure of this formula, a measured one (COD 1539076) in space group P6_3/mmc, lies 34 meV per atom below the crystal."]}, "run_times": {"this_property": ["Choice of a supercell: 5 s on 16 vCPUs (AMD EPYC).", "r²SCAN single point (3 atoms, 2,880 k-points): 15 s on 4 vCPUs (AMD EPYC).", "r²SCAN single point, 2 runs (3 atoms, 2,880 k-points): 10 s each on 4 vCPUs (AMD EPYC).", "r²SCAN single point, 2 runs (48 atoms, 180 k-points): 81 s to 2.1 min each on 16 vCPUs (AMD EPYC).", "r²SCAN relaxation in a fixed cell, 6 runs (48 atoms, 3×3×3 k-mesh): from 27 s (4 steps) to 4.0 min (5 steps) on 16 vCPUs (AMD EPYC), summing to 11 min.", "Together these used 3.8 vCPU-hours.", "Its runs, timed or not, include those on the perfect crystal, but not any shared ones behind its elements' energies and its competing phases."]}}